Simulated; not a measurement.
{"formula": "MoFe2Pt5", "space_group": "Pbam", "property": "Bader charges", "method": {"name": "r²SCAN, with Bader's analysis of the density", "program": "our DFT code", "known_error": "In our tests on over 100 crystals, our DFT code's and VASP's mean charges of an element differed by 0.01 e in the median, and by about 0.3 e at most, in perchlorates, where our DFT code's match a calculation with all the electrons."}, "notes": ["Sites are numbered by element in the order of the structure's list, and are given only where an element's atoms differ by 0.05 e or more.", "A Bader charge is not an oxidation state: in a salt it's usually smaller, and in an alloy it also counts how the atoms share the space.", "Our own script averages the atoms' charges, and gives any maximum of the density on a bond between two like atoms of a non-metal or metalloid to those atoms.", "Electrons between the atoms, as in an electride, count as an atom's unless the density has a maximum there.", "The values leave out spin–orbit coupling.", "The remaining notes are on the crystal's structure and ground state.", "r²SCAN puts the magnetic metals Cr, Fe and Co too low in energy beside many of their compounds, so one that has been made can seem unstable, most of all where that element is among its competing phases.", "r²SCAN can give a metal moments that are too large, or that the real one lacks, and can choose the wrong order."], "caution": "The crystal's structure or ground state is in some doubt; see the notes after the results.", "values": {"mean_charges_e": {"Mo": 1.03, "Fe": 0.85, "Pt": -0.55}, "charges_of_unlike_sites_e": {"Pt1": -0.59, "Pt2": -0.49, "Pt3": -0.58}, "mean_basin_volumes_Å3": {"Mo": 12.8, "Fe": 9.9, "Pt": 16.9}}, "structure": {"cell": {"a": 5.481, "b": 11.049, "c": 3.87}, "sites": [["Mo", "2a", 0, 0, 0], ["Fe", "4h", 0.2539, 0.1261, 0.5], ["Pt", "2c", 0, 0.5, 0], ["Pt", "4g", 0.002, 0.2449, 0], ["Pt", "4h", 0.2424, 0.881, 0.5]], "relaxed_in": "r²SCAN", "starting_structure": "a calculated one from the Alexandria database"}, "ground_state": {"method": "r²SCAN", "program": "our DFT code", "energy_above_hull_meV_per_atom": 68, "magnetic_order": "antiferromagnetic"}, "notes_on_the_results": {"notes": ["The remaining notes are on the crystal's structure and ground state.", "In its magnetic order, a distortion shifts atoms by up to 0.02 Å, which is averaged out in the structure that is given."]}, "run_times": {"this_property": ["Our DFT code, r²SCAN single point with Bader charges (32 atoms, 192 k-points, spin-polarised): 2.9 min on 16 vCPUs (Intel Xeon)."]}}